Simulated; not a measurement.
{"formula": "AlVSbO6", "space_group": "P4_2nm", "property": "refractive index and optical absorption", "method": {"name": "r²SCAN+U by independent particles, moved to HSE06's gap, without excitons, local fields, phonons or spin–orbit coupling", "program": "dft", "known_error": "We have no test on magnets, and in our tests on 54 other crystals with direct gaps over 1.2 eV, it missed the refractive index measured below the gap by 3% on average."}, "notes": ["In a magnet one shift for all transitions is crude, and those within an ion's own shell, which colour many such crystals, are missing. If p, d or f levels of Sb form a band edge, spin–orbit coupling mixes them, which can brighten a weak or forbidden transition, though not one that parity forbids, and can shrink the spread between polarisations.", "The onsets share the error of HSE06's gap. In our tests on seven magnetic oxides of Ti or V, HSE06's gap was 0.9 to 2.2 eV wider than the measured one.", "Coordinates of k are in the reciprocal axes of the conventional cell.", "The remaining notes are on the crystal's structure and ground state.", "r²SCAN+U can choose the wrong magnetic order, or give one to a crystal that really has none.", "A U can give moments to a compound with one d electron that really has none, as it does the metal SrVO₃, and VO₂, whose ions really pair."], "caution": "Some of these results are doubtful; see the notes after them.", "structure": {"cell": {"a": 4.498, "c": 8.955}, "sites": [["Al", "2a", 0, 0, 0], ["V", "2a", 0, 0, 0.3317], ["Sb", "2a", 0, 0, 0.6652], ["O", "4c", 0.1896, 0.1896, 0.1627], ["O", "4c", 0.1985, 0.1985, 0.8369], ["O", "4c", 0.2003, 0.2003, 0.4958]], "relaxed_in": "r²SCAN+U (U = 1 eV on V)", "starting_structure": "a guess, made by putting other elements into another crystal's structure, and relaxing or resizing it with learned potentials"}, "values": {"refractive_index_at_long_wavelengths": 2.11, "electronic_permittivity": 4.44, "refractive_index_at_589_nm": 2.18, "refractive_index_at_589_nm_by_polarisation": {"across c": 2.13, "along c": 2.25}, "birefringence_at_long_wavelengths": 0.111, "birefringence_at_589_nm": 0.12, "abbe_number": 22, "onset_of_direct_absorption_at_1_per_μm_eV": 3.41, "onset_above_band_gap_eV": 0.3, "onset_of_direct_absorption_at_10_per_μm_eV": 4.27, "direct_absorption_at_589_nm_per_μm": 0, "efficiency_of_an_ideal_solar_cell_0.5_μm_thick_by_direct_absorption_percent": 0.9}, "ground_state": {"method": "r²SCAN+U", "program": "dft", "energy_above_hull_meV_per_atom": 0, "magnetic_order": "antiferromagnetic"}, "notes_on_the_results": {"notes": ["Every transition is moved up by 1.61 eV, which makes the least direct gap 3.35 eV, as in HSE06. The band gap in HSE06 is 3.11 eV, and without phonons nothing is absorbed between the two.", "The transition across r²SCAN+U's least direct gap, at a point near k = (0.33, 0.33, 0), is forbidden or nearly so: its Kane energy 2|p|²/m is under 0.01 eV. No transition at that point up to 3.0 eV higher has a mean Kane energy of 1 eV.", "Some polarisation reaches 1 per μm at 3.40 eV, but from 3.54 to 3.74 eV none does, and only at 4.03 eV do they all. By axis, it is first reached at 3.40 eV across c and 4.03 eV along c. In between, the strongest absorption falls back to 0.31 per μm, at 3.66 eV.", "Up to 10 eV, the mean ε₂, smoothed, has peaks of 4.6 at 5.0 eV, 4.5 at 8.0 eV and 4.3 at 9.2 eV.", "Sunlight (AM1.5G) offers 1.3 mA/cm² above the band gap of 3.11 eV, of which a film 500 nm thick on a mirror, with no reflection at its front, absorbs 0.4 by direct transitions. With only the radiative loss of a perfect absorber with that gap, a film's efficiency would be 0.9%.", "A weaker band lies below the main absorption, and the onset at 1 per μm may be either's."]}, "run_times": {"this_property": ["HSE06 single point with band energies (18 atoms, 75 k-points, bands at 11 k-points, spin-polarised): 1.9 min on 16 vCPUs (AMD EPYC).", "r²SCAN+U single point with independent-particle optics, 2 runs (18 atoms, 216 k-points, spin-polarised): 35 s (1 k-point for the optics, 34 empty bands) and 6.7 min (55 empty bands) on 16 vCPUs (AMD EPYC).", "Together these used 2.4 vCPU-hours."]}}